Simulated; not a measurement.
{"formula": "Fe2Rh5Al", "space_group": "Pbam", "property": "electric field gradients and quadrupole couplings", "method": {"name": "r²SCAN", "program": "dft", "known_error": "In our tests on 74 crystals, none a known magnet or with a U, 83 quadrupole couplings lay typically 10% from the measured ones, but small ones can be far off, and in four salts with nearly degenerate d orbitals Fe's Mössbauer splittings were mostly 1.6 to 3 times too large."}, "notes": ["The gradients are for atoms at rest. Vzz is the tensor's principal value of largest size. A coupling is the size of eQVzz/h, for the isotope's tabulated quadrupole moment Q (Stone, IAEA, INDC(NDS)-0833, 2021). A site's number counts its element's sites in the structure's order.", "The gradients are those of the magnetic state, whose order, uneven filling of the orbitals or slight distortion can give a site a gradient or an asymmetry that the structure's symmetry forbids. Where it makes a site's atoms differ, the largest is given. An NQR line leaves out the hyperfine field of that order, which would split it.", "The remaining notes are on the crystal's structure and ground state.", "r²SCAN puts the magnetic metals Cr, Fe and Co too low in energy beside many of their compounds, so one that has been made can seem unstable, most of all where that element is among its competing phases.", "r²SCAN can give a metal moments that are too large, or that the real one lacks, and can choose the wrong order."], "caution": "Some of these results are doubtful; see the notes after them.", "values": {"sites": {"Fe": {"Vzz_1e21_V_per_m2": -1.87, "asymmetry": 0.44}, "Rh1": {"Vzz_1e21_V_per_m2": 3.93, "asymmetry": 0.44}, "Rh2": {"Vzz_1e21_V_per_m2": -1.24, "asymmetry": 0.69}, "Rh3": {"Vzz_1e21_V_per_m2": 2.71, "asymmetry": 0.21}, "Al": {"Vzz_1e21_V_per_m2": 1.08, "asymmetry": 0.18, "Vzz_axis": "towards a neighbouring Rh", "isotope": "27Al", "quadrupole_coupling_size_MHz": 3.84, "highest_NQR_line_MHz": 1.14}}}, "structure": {"cell": {"a": 5.223, "b": 10.157, "c": 4.071}, "sites": [["Fe", "4g", 0.1673, 0.134, 0], ["Rh", "2b", 0, 0, 0.5], ["Rh", "4g", 0.1772, 0.3878, 0], ["Rh", "4h", 0.1151, 0.7372, 0.5], ["Al", "2d", 0, 0.5, 0.5]], "relaxed_in": "r²SCAN", "starting_structure": "a calculated one from the Alexandria database"}, "ground_state": {"method": "r²SCAN", "program": "dft", "energy_above_hull_meV_per_atom": 51, "magnetic_order": "ferromagnetic"}, "notes_on_the_results": {"notes": ["By Löwdin's projections, Al's p orbital along the axis of Vzz holds 0.79 electrons, and the two across it 0.81 each on average. These counts move charge from anions to cations, so they compare only between sites with like neighbours, and to about 0.03 electron. In our tests an imbalance of under 0.2 electron followed the gradient poorly.", "At Fe, Rh1, Rh2 and Rh3, a coarser mesh of k-points may change the gradient by up to a quarter, or by 0.04 × 10²¹ V/m² where it is small.", "The remaining notes are on the crystal's structure and ground state.", "The ground state leaves out spin–orbit coupling, which is strong on Rh, and can change or remove the moments, and with them the order and any gap."]}, "run_times": {"this_property": ["r²SCAN single point with electric field gradients, 2 runs (16 atoms, spin-polarised): 44 s (400 k-points) and 85 s (864 k-points) on 16 vCPUs (AMD EPYC).", "r²SCAN single point (16 atoms, 400 k-points, spin-polarised): 63 s on 16 vCPUs (AMD EPYC).", "Together these used 51 vCPU-minutes."]}}